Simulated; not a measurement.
{"material": "amorphous SrTiO₃", "defect": "Eu in place of Sr", "method": "These results are calculated by density functional theory, in the hybrid HSE06 unless a key names another functional. The film is modelled by 6 periodic cells, with no surface, which were chosen from 8 for a low energy and a wide gap. First the learned potential PET-MAD-S 1.6 quenched them from the melt at about 60 K/ps, with springs to keep hot anions from pairing. r²SCAN then aged each by keeping whichever of over 100 local disturbances lowered it, and r²SCAN+rVV10 relaxed it to zero stress. Plain r²SCAN then relaxed its atoms once more. Each site is a random Sr atom of a cell. The film only relaxes about the defect, and isn't melted or annealed with it, so an impurity that was there during growth may be bonded otherwise. Our plane-wave PAW DFT code relaxed each charge at fixed volume and spin, first in r²SCAN (500 eV) from distorted starts and from the neighbouring charges' structures, and then in HSE06 (450 eV) from the best of those, at Γ. Spin–orbit coupling and zero-point motion are left out. Charged cells have Kumagai and Oba's correction, and vertical levels that of Gake et al., both in our own code, with the film's dielectric constants from perturbation theory in r²SCAN, at Γ in one to three of its cells.", "known_error": "In our tests, mostly on vacancies, H and main-group guests in oxides and nitrides, a site's thermodynamic level in HSE06 moved by 0.05 eV in VASP at the same structures (root mean square), by 0.2 in a cell four times as large, and by 0.2 with 60% more starts, which moved a mean of six sites by 0.1. Most hardly moved, and a few by 1 eV or more. Those starts moved HSE06's vertical levels by 0.4 eV, and formation energies in both HSE06 and r²SCAN by 0.2, apart from two sites in Si₃N₄. Where we compared them, HSE06's gaps of such cells lay from about 1.5 eV under measured ones (SiO₂ and AlN) to about 1 over (Nb₂O₅), so whether a level near an edge is in a real film's gap isn't settled.", "check_against_measurements": "In HSE06, eleven vertical levels in amorphous oxides were 0.9 eV from measured absorption, photoemission and detrapping energies (root mean square), which misses our bar of 0.6, though an absorption also has the attraction that these leave out. The error in a change was 1.2 eV, against 2.1 for predicting none. HSE06's thermodynamic levels in two silicate glasses failed against redox potentials in melts: under 80% of pairs were in order, and changes were worse than predicting none. A melt compensates each charge and these cells don't, and the errors follow the defect's charge, by about 1 eV for each unit.", "warnings": ["Where a relaxed state has an unpaired hole on the film's anions, its spin was only tried parallel to the 4f shell's."], "definitions": "A level is the Fermi level at which two relaxed charges are equal in energy, whatever barrier lies between them. A vertical level keeps the atoms of its first charge, and has no attraction between electron and hole. Each method's edges are its own highest filled and lowest empty levels of the same cell with nothing added. They can be tail states, and they and the film's own traps can lie on the miscoordinated atoms that a fast quench leaves. U is the level at which a charge gains an electron less that at which it loses one. It is given only at sites where every carrier is on or beside the defect, and the spin on the Eu changes in both steps with no bond between anions made or broken, so its mean needn't be the difference of the mean levels. A carrier counts as spread if under about half of it lies in a sphere of 15 atoms' volume. So small a cell can't hold a shallow, hydrogen-like state. A state with no unpaired electron is spin-restricted. Each method has its own state of each charge, which is the lowest that it found, except that one with a spread carrier has to be 0.7 eV lower to count, and one with a carrier trapped elsewhere 0.5 eV. Charges that weren't tried can be lower, as the film itself can trap further carriers. A bond is any contact within 0.45 Å of the covalent radii's sum that no third atom bridges at over 80°. Formation energies have the Fermi level at the method's own valence edge, and exchange atoms with distorted bcc Eu and fcc Sr. They leave out what the glass itself gained, where undoing the defect shows a gain. If the Eu held all the change, its formal valence would be the charge plus 2. An atom's spin or share is that in its Voronoi cell.", "charges_tried": ["+1", "0", "−1"], "site": "4 of 6", "place_angstrom": [7.93, 8.8, 0.78], "bonds_of_the_Sr_that_was_there_in_r2scan": "O at 2.52, O at 2.53, O at 2.55, O at 2.56, O at 2.57, O at 2.81, O at 2.83, O at 2.88 Å", "the_host_cells_atoms_by_number_of_bonds_in_r2scan": {"O": {"2": 1, "3": 5, "4": 33, "5": 22, "6": 2}, "Sr": {"6": 5, "7": 6, "8": 7, "9": 2, "11": 1}, "Ti": {"5": 8, "6": 13}}, "structure_before_relaxing_made_from_the_r2scan_host": {"lattice_angstrom": [[11.623, 0.086, 0.203], [0.08, 11.155, -0.234], [0.199, -0.234, 11.164]], "positions_angstrom": {"O1": [11.11, 8.14, 3.81], "O2": [3.4, 0.65, 3.55], "O3": [3.21, 3.46, 8.65], "O4": [3.97, 2.57, 1.75], "O5": [3.68, 6.94, 3.27], "O6": [11.49, 10.85, 5.06], "O7": [1.55, 6.43, 5.13], "O8": [6.95, 2.61, 6.33], "O9": [7.47, 6.14, 0.04], "O10": [7.49, 2.05, 10.64], "O11": [10.13, 10.28, 2.56], "O12": [7.24, 10.14, 2.81], "O13": [3.81, 10.5, 0.5], "O14": [6.5, 9.75, 10.36], "O15": [1.1, 6.54, 2.18], "O16": [7.29, 4.49, 8.95], "O17": [10.37, 5.46, 4.07], "O18": [10.84, 2.61, 5.48], "O19": [9.62, 5.87, 9.47], "O20": [6.92, 5.01, 4.86], "O21": [10.44, 7.16, 7.26], "O22": [8.85, 0.82, 4.83], "O23": [1.67, 3.46, 6.58], "O24": [8.97, 4.5, 6.59], "O25": [1.11, 10.82, 2.01], "O26": [4.11, 9.79, 8.97], "O27": [4.5, 1.27, 10.24], "O28": [3.69, 7.41, 7.59], "O29": [6.47, 0.23, 7.85], "O30": [5.44, 8.29, 1.17], "O31": [1.37, 2.44, 2.83], "O32": [5.07, 9.1, 5.41], "O33": [5.28, 3.84, 10.75], "O34": [1.53, -1.08, 10.09], "O35": [9.07, 6.86, 1.97], "O36": [2.56, 4.17, 11.43], "O37": [2.23, 0.94, 8.79], "O38": [6.06, 7.23, 9.67], "O39": [6.73, 4.07, 1.74], "O40": [2.04, 1.56, 0.28], "O41": [11.88, 12.34, 7.32], "O42": [1.95, 9.81, 7.21], "O43": [1.0, 7.49, 8.68], "O44": [10.41, 7.88, -0.2], "O45": [7.34, 1.69, 2.69], "O46": [6.11, 0.27, 5.12], "O47": [1.86, 9.1, 3.93], "O48": [3.98, 2.0, 6.27], "O49": [5.12, 4.59, 7.12], "O50": [0.36, 3.55, 9.21], "O51": [10.92, 9.75, 8.68], "O52": [8.57, 8.22, 9.12], "O53": [8.54, 11.24, 0.61], "O54": [9.89, 2.08, 2.1], "O55": [6.88, 7.75, 4.09], "O56": [3.34, 7.62, 10.31], "O57": [10.95, 5.43, 1.13], "O58": [10.36, 1.29, 10.52], "O59": [9.04, 1.12, 7.44], "O60": [7.16, 6.52, 7.28], "O61": [9.22, 3.81, 11.27], "O62": [7.91, 9.56, 5.97], "O63": [3.8, 4.24, 4.76], "Sr64": [2.61, 4.55, 2.73], "Sr65": [4.36, 5.59, 9.25], "Sr66": [5.87, 0.79, 0.88], "Sr67": [6.24, 6.29, 2.4], "Sr68": [6.28, 8.84, 7.84], "Sr69": [0.44, 8.44, 6.09], "Sr70": [8.75, 7.08, 5.44], "Sr71": [4.78, 6.62, 5.5], "Sr72": [5.73, 2.47, 8.61], "Sr73": [0.3, 2.85, 11.68], "Sr74": [4.07, -0.26, 6.91], "Sr75": [9.58, 3.28, 8.81], "Sr76": [4.07, 9.48, 2.87], "Sr77": [11.09, 10.5, 0.31], "Sr78": [11.42, 5.0, 6.3], "Sr79": [5.34, 2.36, 4.06], "Sr80": [8.9, 3.42, 4.0], "Sr81": [13.21, 1.59, 5.3], "Sr82": [8.6, 10.82, 9.1], "Sr83": [1.09, 6.52, -0.32], "Ti84": [5.09, 8.64, 10.75], "Ti85": [7.66, 6.33, 9.13], "Ti86": [6.98, 4.16, 0.04], "Ti87": [10.41, 7.78, 8.99], "Ti88": [8.44, 0.3, 2.99], "Ti89": [7.17, 4.59, 6.58], "Ti90": [0.86, 10.81, 8.22], "Ti91": [10.32, 1.08, 6.12], "Ti92": [1.6, 2.68, 8.3], "Ti93": [11.67, 9.97, 3.46], "Ti94": [2.65, 8.35, 8.69], "Ti95": [6.72, 9.48, 4.64], "Ti96": [7.35, 0.8, 6.34], "Ti97": [3.55, 3.05, 0.04], "Ti98": [3.61, 3.7, 6.47], "Ti99": [8.92, 1.93, 0.59], "Ti100": [10.75, 6.55, 2.76], "Ti101": [1.93, 7.31, 3.64], "Ti102": [9.43, 5.97, 0.23], "Ti103": [2.33, 1.12, 2.14], "Ti104": [3.28, 11.07, 10.12], "Eu105": [7.93, 8.8, 0.78]}}, "gap_in_hse06_ev": 4.8, "gap_in_r2scan_ev": 3.43, "levels": [{"charges": "+1/0", "above_valence_edge_in_hse06_ev": 2.74, "below_conduction_edge_in_hse06_ev": 2.05, "above_valence_edge_in_r2scan_ev": 1.83}, {"charges": "0/−1", "above_valence_edge_in_hse06_ev": 4.01, "below_conduction_edge_in_hse06_ev": 0.78, "above_valence_edge_in_r2scan_ev": 3.36, "notes_on_hse06": ["Here a carrier lies mainly on the film's atoms beyond the defect's first neighbours at charge −1, in a trap that the film has anyway or that the defect made."]}], "vertical_levels": [{"from_charge": "+1", "to_charge": "0", "above_valence_edge_in_hse06_ev": 3.93, "below_conduction_edge_in_hse06_ev": 0.87}, {"from_charge": "0", "to_charge": "+1", "above_valence_edge_in_hse06_ev": 1.48, "below_conduction_edge_in_hse06_ev": 3.32}], "states_in_hse06": [{"charge": "+1", "unpaired_electrons": 6, "carriers": "on or beside the defect", "lowest_of_the_charges_tried_at_fermi_levels": "below 2.74 eV", "formation_energy_in_r2scan_ev": -1.83, "correction_included_in_hse06_ev": 0.18, "bonds_of_the_added_Eu": "O at 2.19, O at 2.33, O at 2.33, O at 2.36, O at 2.55, O at 2.72, O at 2.92, O at 2.94 Å", "atoms_with_most_spin": [{"atom": "Eu105", "spin": 6.03}], "unpaired_electrons_tried_in_either_method": [6], "starts": {"HSE06": 1, "r²SCAN": 10}, "largest_force_ev_per_angstrom": 0.044, "relaxed_positions_of_atoms_that_moved_over_0.15_angstrom": {"O4": [4.04, 2.67, 1.88], "O12": [7.16, 10.4, 2.7], "O14": [6.66, 9.67, 10.59], "O20": [6.79, 5.21, 4.87], "O28": [3.82, 7.62, 7.59], "O32": [5.21, 8.9, 5.13], "O35": [9.25, 7.08, 1.79], "O37": [2.09, 1.05, 9.01], "O39": [6.94, 4.22, 1.75], "O40": [2.12, 1.52, 0.43], "O42": [2.0, 9.96, 7.22], "O43": [1.16, 7.51, 8.61], "O44": [10.54, 7.79, -0.37], "O45": [7.25, 1.8, 2.84], "O48": [3.91, 1.89, 6.37], "O52": [8.61, 8.23, 8.96], "O54": [9.74, 2.04, 2.13], "O55": [7.28, 7.99, 3.49], "O62": [7.91, 9.42, 5.85], "Sr64": [2.49, 4.48, 2.84], "Sr67": [5.99, 6.18, 2.61], "Sr69": [0.59, 8.46, 6.13], "Sr71": [4.4, 6.55, 5.57], "Sr74": [4.19, -0.41, 6.77], "Sr79": [5.2, 2.25, 4.13], "Sr80": [8.8, 3.53, 4.01], "Sr83": [1.16, 6.42, -0.42], "Ti88": [8.5, 0.57, 2.93], "Ti95": [6.81, 9.51, 4.48], "Ti97": [3.63, 3.07, 0.2], "Ti102": [9.51, 6.08, 0.11], "Ti103": [2.2, 1.04, 2.23], "Eu105": [7.76, 8.81, 1.33]}}, {"charge": "0", "unpaired_electrons": 7, "carriers": "on or beside the defect", "lowest_of_the_charges_tried_at_fermi_levels": "above 2.74 eV and below 4.01 eV", "formation_energy_in_r2scan_ev": 0.01, "bonds_of_the_added_Eu": "O at 2.51, O at 2.52, O at 2.53, O at 2.56, O at 2.56, O at 2.83, O at 2.86, O at 2.91 Å", "atoms_with_most_spin": [{"atom": "Eu105", "spin": 6.92}], "unpaired_electrons_tried_in_either_method": [7], "starts": {"HSE06": 3, "r²SCAN": 11}, "largest_force_ev_per_angstrom": 0.019}, {"charge": "−1", "unpaired_electrons": 8, "carriers": "some trapped elsewhere in the film", "lowest_of_the_charges_tried_at_fermi_levels": "above 4.01 eV", "formation_energy_in_r2scan_ev": 3.37, "correction_included_in_hse06_ev": 0.03, "bonds_of_the_added_Eu": "O at 2.46, O at 2.54, O at 2.54, O at 2.55, O at 2.64, O at 2.78, O at 2.85, O at 2.93 Å", "atoms_with_most_spin": [{"atom": "Eu105", "spin": 6.92}, {"atom": "Ti85", "spin": 0.83, "from_the_added_atom_angstrom": 3.6, "bonds": "O at 1.94, O at 2.05, O at 2.06, O at 2.10, O at 2.14, O at 2.17 Å"}], "other_minima": [{"uncorrected_energy_over_this_in_hse06_ev": 0.07, "unpaired_electrons": 8}], "unpaired_electrons_tried_in_either_method": [8], "starts": {"HSE06": 2, "r²SCAN": 11}, "largest_force_ev_per_angstrom": 0.034, "relaxed_positions_of_atoms_that_moved_over_0.15_angstrom": {"O13": [3.7, 10.63, 0.54], "O19": [9.75, 5.94, 9.67], "O39": [6.51, 4.08, 1.72], "O44": [10.57, 8.3, -0.27], "Ti102": [9.3, 5.8, 0.29]}}]}